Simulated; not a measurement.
{"formula": "SrGeO3", "space_group": "P2_1/c", "property": "orbital make-up of the electronic states", "method": {"name": "r²SCAN, with Löwdin's projections of the states", "program": "our DFT code", "known_error": "In our tests on 61 crystals, our DFT code and VASP agreed within 0.05 eV on a centre and 1 point on a share nine times in ten, but another choice of orbitals often changes a share by 10 to 60% of itself, and typically moves a centre by 0.1 eV, or by 0.3 for an early metal's d and 0.7 for a metal's p."}, "notes": ["Our DFT code projects the states on free atoms' orbitals, made orthogonal by Löwdin's method, and our own script averages over energy, so counts and shares are approximate.", "A shell's centre is the mean energy of the middle 80% of its filled states, over all its element's atoms, and its marks are the means around their 10% and 90% points. Its count includes its share of the bonds, so a formally empty shell has one too.", "What a shell has below the lowest energy that is counted, as in the 2s bands of N, O and F, is left out, so its count can be short.", "Energies are from the valence-band top, and states are counted down to −12 eV, or −17 for Ge 4s. A shell may have gaps between its marks, so its centre is a mean and needn't be a level. Weight in a distant band can pull a mark far out, and the centre too.", "The shares of the highest filled and the lowest empty state are means over any states that are degenerate with them. Those within 0.3 eV can differ, since a flatter band nearby can outweigh that state.", "The empty d shell of Sr is projected on for the shares, and not for the counts.", "The d shell of Sr is wide enough to take in part of the neighbours' states, so its weight in the filled states can be too high.", "The remaining notes are on the crystal's structure and ground state.", "The gap in r²SCAN is typically 20 to 30% too narrow, by our tests."], "caution": "Some of these results are doubtful; see the notes after them.", "values": {"filled_shells": {"Ge 4s": {"electrons_per_atom": 0.6, "centre_eV": -6.53, "lower_mark_eV": -9.2, "upper_mark_eV": -5.3}, "Ge 4p": {"electrons_per_atom": 1.0, "centre_eV": -3.53, "lower_mark_eV": -4.7, "upper_mark_eV": -1.7}, "O 2p": {"electrons_per_atom": 5.1, "centre_eV": -1.72, "lower_mark_eV": -4.8, "upper_mark_eV": -0.3}}, "shares_within_0.3_eV_of_the_valence_band_top_percent": {"O 2p": 95, "Sr 4d": 2, "the rest": 2}, "shares_within_0.3_eV_of_the_conduction_band_bottom_percent": {"O 2p": 9, "Ge 4s": 9, "Sr 4d": 2, "Ge 4p": 1, "the rest": 79}, "shares_of_the_highest_filled_state_percent": {"O 2p": 96, "Sr 4d": 1, "the rest": 2}, "shares_of_the_lowest_empty_state_percent": {"Ge 4s": 8, "O 2p": 7, "Sr 4d": 2, "the rest": 83}}, "structure": {"cell": {"a": 6.873, "b": 5.049, "c": 10.247, "beta": 117.75}, "sites": [["Sr", "4e", 0.2163, 0.2378, 0.137], ["Ge", "4e", 0.4096, 0.7502, 0.498], ["O", "4e", 0.1763, 0.7419, 0.0245], ["O", "4e", 0.3402, 0.0646, 0.8846], ["O", "4e", 0.4525, 0.5509, 0.8683]], "relaxed_in": "r²SCAN", "starting_structure": "a calculated one from the Alexandria database"}, "ground_state": {"method": "r²SCAN", "program": "our DFT code", "energy_above_hull_meV_per_atom": 79, "magnetic_order": "none"}, "notes_on_the_results": {"notes": ["The rest of the states lies in shells that aren't named, such as most elements' outer s, or in no orbital, as between the atoms. At the conduction-band bottom it is so large that the named shells are a poor description. Most metals' empty p shells aren't projected on, so their neighbours' counts and shares take in part of that weight.", "The remaining notes are on the crystal's structure and ground state.", "The crystal lies 79 meV per atom above another structure of this formula, a measured one (COD 1530475) in space group P-1."]}, "run_times": {"this_property": ["Our DFT code, r²SCAN single point with density of states, 2 runs (20 atoms, 60 k-points, 594-point k-mesh for the density of states): 35 to 46 s each on 16 vCPUs (AMD EPYC).", "Of these, the runs added for the analysis of the shells (methods run: r²SCAN) used 9.3 vCPU-minutes.", "Of these, the runs added for the analysis of the band edges (methods run: r²SCAN) used 12 vCPU-minutes.", "A calculation may also rest on runs that weren't added for it."]}}